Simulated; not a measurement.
{"material": "amorphous B₀.₆Lu₀.₄O₁.₀₉N₀.₂₇ on SiGe", "family": "amorphous insulators on silicon, germanium and other cubic channels", "design": {"channel": "SiGe", "host": "B", "guest": "Lu", "share": 0.4, "nitrogen": 0.2}, "what": "one periodic stack of amorphous B₀.₆Lu₀.₄O₁.₀₉N₀.₂₇ and SiGe(001), with two interfaces", "formula": "Lu24B36Ge44N20O76Si44", "method": "A stack is periodic, with two abrupt interfaces on SiGe(001), and has no native oxide, interlayer, hydrogen or fixed charge. The insulator has just enough extra anions to take the electrons of the faces' cut bonds. The channel is an unstrained, ordered cell of eight atoms, and not a random alloy. The insulator was melted and quenched between the faces by the learned potential PET-MAD, with every mass set to 25 u, under restraints that keep the channel whole, its back bonds free of anions, the anions apart and the film unpolarised. Then r²SCAN relaxed it for up to about eight steps at one k-point, with the channel's inner planes held, and lined up the two sides by the potentials at their atoms. The insulator's edges are medians over 6 cells of the glass alone, which PET-MAD quenched and r²SCAN relaxed. They are from PBE0 with 1/ε∞ of exact exchange, in one snapshot of PET-MAD's zero-point and 300 K vibrations. The channel's edges are HSE06's at r²SCAN's lattice, with the valence edge raised as spin–orbit coupling raises r²SCAN's. The code is our DFT code, but for the channel's lattice and spin–orbit shift and the glass's ε∞, which are VASP's.", "check_against_measurements": {"summary": "This method failed its check, against internal photoemission from one group on 12 channels and photoemission from seven groups on silicon. Between channels, a change in the insulator's conduction edge over the channel's valence edge was 0.68 eV off (root mean square), where 0.5 was allowed and predicting no change gives 0.70. A change of insulator was 0.69 eV off for electrons, against 0.64, and 0.87 for holes, against 0.92. Without silica, both were about twice as far off as predicting no change. Against internal photoemission, the conduction edges of insulators other than silica lay 0.5 eV too low on silicon, on average, and 0.5 eV too high on germanium. Barriers for holes were 0.7 eV too high on average, and Al₂O₃'s and HfO₂'s on silicon 0.9 to 2.3 eV too high. Nine of the alloy channels weren't compared, SiGe among them. The channel's gap, which the barrier for electrons subtracts, is unchecked, as are the density, the permittivity and the bonds.", "properties": {}}, "caveats": ["The potential feels no long-range field, and it sets where the ions near the interface end up, and so the interface's dipole. Melting eight pairs again in r²SCAN moved their mean barriers by up to 0.7 eV, and the standard errors leave that out.", "A stack has a gap if r²SCAN gives it over 0.3 eV at its one k-point. The others are averaged in, and the mean is unsound if they are the majority.", "By our own rule, a cell is partly crystallised if its cations' strongest Bragg peak is over half a perfect crystal's. Glassy ones have 0.15 to 0.4 of it, and some lie between.", "The hybrid's gaps of these glasses can miss those of real films by about 2 eV either way. Silica's is 9.9 eV against a measured 8.9 (Afanas'ev and Stesmans, 2000)."], "this_stack": {"electron_barrier_ev": null, "hole_barrier_ev": null, "r2scan_gap_at_one_k_point_ev": 0.266}, "mean_of_all_stacks": {"electron_barrier_ev": null, "hole_barrier_ev": null, "percent_with_a_gap": 40.0}, "partly_crystallised": false, "strongest_bragg_peak_of_the_cations": 0.157, "mean_atom_of_the_channel_faces": {"bonds_to_insulator_anions": 2.0, "bonds_to_insulator_cations": 0.062, "bonds_along_the_face": 0.0, "share_with_under_four_bonds": 0.062}, "largest_force_left_ev_angstrom": 0.181, "quench_ps": 14.4, "structure_from_learned_potential": {"lattice_angstrom": [[11.106, 0.0, 0.0], [0.0, 11.106, 0.0], [0.0, 0.0, 31.619]], "sites_fractional": [["Si", 0.0296, 0.0053, 0.4402], ["Ge", 0.2163, 0.2306, 0.4351], ["Si", 0.0207, 0.499, 0.442], ["Ge", 0.223, 0.7169, 0.4407], ["Si", 0.5011, 0.0308, 0.4383], ["Ge", 0.7382, 0.221, 0.4344], ["Si", 0.5189, 0.494, 0.4413], ["Ge", 0.7174, 0.72, 0.4487], ["Si", 0.1097, 0.3718, 0.3918], ["Ge", 0.3715, 0.1283, 0.391], ["Si", 0.1226, 0.8666, 0.3947], ["Ge", 0.38, 0.6117, 0.3988], ["Si", 0.6283, 0.3742, 0.3942], ["Ge", 0.8857, 0.1055, 0.3953], ["Si", 0.6099, 0.8706, 0.4019], ["Ge", 0.8762, 0.6226, 0.4027], ["Si", 0.9948, 0.2428, 0.3502], ["Ge", 0.2449, 0.9951, 0.3505], ["Si", 0.9964, 0.7453, 0.353], ["Ge", 0.2459, 0.497, 0.352], ["Si", 0.5029, 0.2526, 0.3504], ["Ge", 0.7403, 0.99, 0.3537], ["Si", 0.4987, 0.7465, 0.3542], ["Ge", 0.7526, 0.5035, 0.3529], ["Si", 0.1223, 0.125, 0.3073], ["Ge", 0.3778, 0.375, 0.3073], ["Si", 0.1223, 0.625, 0.3073], ["Ge", 0.3778, 0.875, 0.3073], ["Si", 0.6223, 0.125, 0.3073], ["Ge", 0.8778, 0.375, 0.3073], ["Si", 0.6223, 0.625, 0.3073], ["Ge", 0.8778, 0.875, 0.3073], ["Si", 0.0027, 0.0, 0.2634], ["Ge", 0.2472, 0.25, 0.2634], ["Si", 0.0027, 0.5, 0.2634], ["Ge", 0.2472, 0.75, 0.2634], ["Si", 0.5027, 0.0, 0.2634], ["Ge", 0.7472, 0.25, 0.2634], ["Si", 0.5027, 0.5, 0.2634], ["Ge", 0.7472, 0.75, 0.2634], ["Si", 0.1223, 0.375, 0.2195], ["Ge", 0.3778, 0.125, 0.2195], ["Si", 0.1223, 0.875, 0.2195], ["Ge", 0.3778, 0.625, 0.2195], ["Si", 0.6223, 0.375, 0.2195], ["Ge", 0.8778, 0.125, 0.2195], ["Si", 0.6223, 0.875, 0.2195], ["Ge", 0.8778, 0.625, 0.2195], ["Si", 0.0027, 0.25, 0.1756], ["Ge", 0.2472, 0.0, 0.1756], ["Si", 0.0027, 0.75, 0.1756], ["Ge", 0.2472, 0.5, 0.1756], ["Si", 0.5027, 0.25, 0.1756], ["Ge", 0.7472, 0.0, 0.1756], ["Si", 0.5027, 0.75, 0.1756], ["Ge", 0.7472, 0.5, 0.1756], ["Si", 0.1223, 0.125, 0.1317], ["Ge", 0.3778, 0.375, 0.1317], ["Si", 0.1223, 0.625, 0.1317], ["Ge", 0.3778, 0.875, 0.1317], ["Si", 0.6223, 0.125, 0.1317], ["Ge", 0.8778, 0.375, 0.1317], ["Si", 0.6223, 0.625, 0.1317], ["Ge", 0.8778, 0.875, 0.1317], ["Si", 0.001, 0.0021, 0.0878], ["Ge", 0.2426, 0.2552, 0.0901], ["Si", 0.9998, 0.5045, 0.0873], ["Ge", 0.2453, 0.7519, 0.0862], ["Si", 0.4995, 0.0065, 0.0887], ["Ge", 0.7459, 0.2551, 0.0853], ["Si", 0.5023, 0.508, 0.0879], ["Ge", 0.7453, 0.7546, 0.0894], ["Si", 0.1286, 0.3844, 0.0448], ["Ge", 0.3779, 0.1391, 0.0481], ["Si", 0.1206, 0.8802, 0.0434], ["Ge", 0.3927, 0.6444, 0.0427], ["Si", 0.6233, 0.3915, 0.0426], ["Ge", 0.8868, 0.1349, 0.0428], ["Si", 0.6265, 0.8883, 0.0467], ["Ge", 0.8935, 0.6532, 0.0468], ["Si", 0.043, 0.2332, 0.0023], ["Ge", 0.2574, 0.0081, 0.0038], ["Si", 0.9782, 0.7957, 0.9912], ["Ge", 0.276, 0.4988, 0.0035], ["Si", 0.4749, 0.2863, 0.0038], ["Ge", 0.7607, 0.9994, 0.9998], ["Si", 0.538, 0.7565, 0.9979], ["Ge", 0.7449, 0.5475, 0.0051], ["B", 0.8948, 0.029, 0.5507], ["Lu", 0.7774, 0.6463, 0.7921], ["O", 0.7048, 0.0329, 0.9492], ["O", 0.1935, 0.7295, 0.8259], ["Lu", 0.2864, 0.7546, 0.7673], ["O", 0.57, 0.3844, 0.8688], ["Lu", 0.5094, 0.0504, 0.9329], ["N", 0.5641, 0.9469, 0.6602], ["O", 0.0011, 0.6805, 0.6991], ["B", 0.4758, 0.5001, 0.6805], ["O", 0.1375, 0.5805, 0.4601], ["O", 0.2152, 0.5844, 0.9614], ["O", 0.4784, 0.6694, 0.8532], ["O", 0.5239, 0.9422, 0.8758], ["O", 0.8282, 0.2699, 0.9101], ["Lu", 0.4392, 0.2271, 0.5074], ["B", 0.4024, 0.2333, 0.8045], ["Lu", 0.6357, 0.0521, 0.5975], ["O", 0.4787, 0.9442, 0.5736], ["O", 0.7981, 0.2628, 0.8202], ["Lu", 0.5556, 0.9593, 0.8132], ["Lu", 0.7829, 0.0767, 0.8859], ["O", 0.1781, 0.9084, 0.8674], ["Lu", 0.3889, 0.4842, 0.8401], ["N", 0.9837, 0.6779, 0.9537], ["O", 0.9706, 0.1181, 0.9161], ["O", 0.3037, 0.5288, 0.8961], ["O", 0.7662, 0.2904, 0.5803], ["Lu", 0.1056, 0.0432, 0.8161], ["B", 0.815, 0.3777, 0.801], ["B", 0.5516, 0.8457, 0.5663], ["O", 0.7723, 0.0532, 0.5417], ["O", 0.4763, 0.4206, 0.4833], ["B", 0.2328, 0.5991, 0.9181], ["Lu", 0.8646, 0.5147, 0.704], ["O", 0.3058, 0.8331, 0.6992], ["B", 0.3144, 0.1722, 0.8751], ["B", 0.7125, 0.1454, 0.5213], ["O", 0.3345, 0.1221, 0.9141], ["N", 0.7406, 0.654, 0.7261], ["O", 0.5683, 0.3784, 0.5708], ["O", 0.6458, 0.7801, 0.8216], ["O", 0.7767, 0.1126, 0.6414], ["O", 0.0312, 0.0686, 0.748], ["O", 0.1911, 0.4722, 0.8185], ["O", 0.0504, 0.4222, 0.7158], ["B", 0.6918, 0.3745, 0.5635], ["N", 0.7924, 0.8677, 0.8855], ["O", 0.5982, 0.1732, 0.8853], ["O", 0.7607, 0.7405, 0.5008], ["Lu", 0.221, 0.4251, 0.7571], ["O", 0.2094, 0.9714, 0.5454], ["O", 0.9921, 0.6747, 0.5537], ["O", 0.7371, 0.4552, 0.5343], ["O", 0.6527, 0.6215, 0.5909], ["Lu", 0.0741, 0.8483, 0.5309], ["Lu", 0.5916, 0.7736, 0.8951], ["O", 0.775, 0.2182, 0.4921], ["O", 0.5724, 0.5998, 0.79], ["Lu", 0.05, 0.5855, 0.8401], ["O", 0.3483, 0.2329, 0.5656], ["B", 0.4904, 0.5724, 0.758], ["Lu", 0.9019, 0.3192, 0.5335], ["O", 0.8243, 0.5128, 0.9559], ["N", 0.8003, 0.3952, 0.7581], ["N", 0.1577, 0.702, 0.8999], ["B", 0.5332, 0.7131, 0.8147], ["B", 0.0763, 0.3469, 0.6034], ["N", 0.6124, 0.7121, 0.6617], ["O", 0.8776, 0.5337, 0.6363], ["B", 0.3325, 0.5898, 0.5953], ["N", 0.0989, 0.2182, 0.6966], ["B", 0.5874, 0.8313, 0.6596], ["B", 0.8152, 0.741, 0.8752], ["O", 0.6321, 0.6501, 0.9823], ["O", 0.9932, 0.4242, 0.4848], ["O", 0.9731, 0.1227, 0.5478], ["Lu", 0.5504, 0.5543, 0.5351], ["B", 0.491, 0.0493, 0.6674], ["B", 0.89, 0.8734, 0.8532], ["O", 0.458, 0.799, 0.7901], ["Lu", 0.4345, 0.3287, 0.6157], ["O", 0.3332, 0.6571, 0.6278], ["O", 0.3759, 0.3821, 0.9856], ["N", 0.3973, 0.0409, 0.7028], ["B", 0.2933, 0.952, 0.6959], ["B", 0.0632, 0.6793, 0.5898], ["Lu", 0.3645, 0.8944, 0.5214], ["B", 0.6034, 0.6167, 0.6293], ["N", 0.5265, 0.5695, 0.7149], ["N", 0.4245, 0.1167, 0.7821], ["B", 0.1452, 0.1226, 0.6697], ["Lu", 0.7615, 0.4419, 0.8901], ["O", 0.914, 0.9144, 0.564], ["B", 0.1194, 0.9876, 0.7334], ["B", 0.9934, 0.5071, 0.6308], ["Lu", 0.195, 0.4533, 0.5194], ["B", 0.0732, 0.746, 0.9308], ["O", 0.5006, 0.1497, 0.6427], ["O", 0.3873, 0.4173, 0.6787], ["O", 0.9414, 0.9808, 0.8417], ["N", 0.9104, 0.7449, 0.8429], ["O", 0.506, 0.8329, 0.9557], ["B", 0.1834, 0.7857, 0.8638], ["Lu", 0.1512, 0.0369, 0.9203], ["B", 0.0621, 0.3387, 0.6849], ["N", 0.4065, 0.2399, 0.8519], ["Lu", 0.1731, 0.1439, 0.5639], ["O", 0.2347, 0.7719, 0.493], ["B", 0.5322, 0.2665, 0.8703], ["O", 0.9591, 0.519, 0.9001], ["Lu", 0.8037, 0.7346, 0.5629], ["O", 0.9819, 0.9259, 0.4783], ["O", 0.1169, 0.7876, 0.6], ["N", 0.4153, 0.0354, 0.4812], ["B", 0.9278, 0.5698, 0.9373], ["N", 0.3465, 0.5165, 0.5624], ["O", 0.858, 0.8749, 0.9891], ["N", 0.0375, 0.3766, 0.6421], ["O", 0.5067, 0.7548, 0.5411], ["O", 0.6071, 0.1334, 0.4455], ["N", 0.7889, 0.303, 0.6882], ["O", 0.1739, 0.626, 0.7353], ["O", 0.3736, 0.5654, 0.7717], ["O", 0.6656, 0.8584, 0.5829], ["B", 0.4102, 0.0882, 0.7418], ["B", 0.6348, 0.6463, 0.7046], ["Lu", 0.1686, 0.7118, 0.6608], ["O", 0.7398, 0.1826, 0.7527], ["O", 0.2546, 0.2972, 0.4855], ["O", 0.3839, 0.336, 0.7838], ["O", 0.0725, 0.8612, 0.9482], ["N", 0.1727, 0.0057, 0.6925], ["B", 0.931, 0.2302, 0.9281], ["O", 0.5998, 0.1572, 0.5351], ["O", 0.1379, 0.1281, 0.9866], ["O", 0.9878, 0.2953, 0.9599], ["B", 0.0486, 0.6421, 0.7361], ["O", 0.5392, 0.2064, 0.9699], ["O", 0.6009, 0.6029, 0.463], ["B", 0.0848, 0.1855, 0.7409], ["O", 0.7158, 0.0681, 0.816], ["O", 0.1295, 0.237, 0.7751], ["B", 0.7506, 0.1691, 0.7954], ["O", 0.8374, 0.4735, 0.8283], ["O", 0.1989, 0.1506, 0.8606], ["O", 0.1161, 0.1165, 0.4558], ["O", 0.165, 0.9177, 0.7651], ["B", 0.783, 0.2086, 0.6624], ["O", 0.9794, 0.6097, 0.7704], ["N", 0.091, 0.3396, 0.5624], ["O", 0.1693, 0.1397, 0.6291], ["N", 0.0885, 0.5793, 0.6161], ["O", 0.7437, 0.6455, 0.887], ["B", 0.7736, 0.2922, 0.7329], ["O", 0.5412, 0.5124, 0.6416]]}, "structure_after_r2scan": {"lattice_angstrom": [[11.106, 0.0, 0.0], [0.0, 11.106, 0.0], [0.0, 0.0, 31.619]], "sites_fractional": [["Si", 0.0337, 0.0043, 0.4379], ["Ge", 0.2198, 0.2349, 0.4371], ["Si", 0.0195, 0.4994, 0.4408], ["Ge", 0.2255, 0.7152, 0.4382], ["Si", 0.4983, 0.0345, 0.4384], ["Ge", 0.7395, 0.2167, 0.4313], ["Si", 0.5223, 0.4915, 0.4365], ["Ge", 0.7215, 0.7188, 0.4484], ["Si", 0.1111, 0.3699, 0.3923], ["Ge", 0.3707, 0.1316, 0.3914], ["Si", 0.1258, 0.8647, 0.3931], ["Ge", 0.3794, 0.6092, 0.3971], ["Si", 0.6311, 0.3697, 0.3916], ["Ge", 0.8891, 0.106, 0.3935], ["Si", 0.6058, 0.8677, 0.4034], ["Ge", 0.877, 0.6241, 0.4021], ["Si", 0.9964, 0.2436, 0.3495], ["Ge", 0.2462, 0.9968, 0.35], ["Si", 0.9967, 0.7458, 0.3521], ["Ge", 0.2438, 0.4951, 0.3512], ["Si", 0.5012, 0.2509, 0.3492], ["Ge", 0.7389, 0.9879, 0.354], ["Si", 0.4991, 0.7452, 0.3535], ["Ge", 0.7544, 0.5037, 0.3518], ["Si", 0.1223, 0.125, 0.3073], ["Ge", 0.3778, 0.375, 0.3073], ["Si", 0.1223, 0.625, 0.3073], ["Ge", 0.3778, 0.875, 0.3073], ["Si", 0.6223, 0.125, 0.3073], ["Ge", 0.8778, 0.375, 0.3073], ["Si", 0.6223, 0.625, 0.3073], ["Ge", 0.8778, 0.875, 0.3073], ["Si", 0.0027, 0.0, 0.2634], ["Ge", 0.2472, 0.25, 0.2634], ["Si", 0.0027, 0.5, 0.2634], ["Ge", 0.2472, 0.75, 0.2634], ["Si", 0.5027, 0.0, 0.2634], ["Ge", 0.7472, 0.25, 0.2634], ["Si", 0.5027, 0.5, 0.2634], ["Ge", 0.7472, 0.75, 0.2634], ["Si", 0.1223, 0.375, 0.2195], ["Ge", 0.3778, 0.125, 0.2195], ["Si", 0.1223, 0.875, 0.2195], ["Ge", 0.3778, 0.625, 0.2195], ["Si", 0.6223, 0.375, 0.2195], ["Ge", 0.8778, 0.125, 0.2195], ["Si", 0.6223, 0.875, 0.2195], ["Ge", 0.8778, 0.625, 0.2195], ["Si", 0.0027, 0.25, 0.1756], ["Ge", 0.2472, 0.0, 0.1756], ["Si", 0.0027, 0.75, 0.1756], ["Ge", 0.2472, 0.5, 0.1756], ["Si", 0.5027, 0.25, 0.1756], ["Ge", 0.7472, 0.0, 0.1756], ["Si", 0.5027, 0.75, 0.1756], ["Ge", 0.7472, 0.5, 0.1756], ["Si", 0.1223, 0.125, 0.1317], ["Ge", 0.3778, 0.375, 0.1317], ["Si", 0.1223, 0.625, 0.1317], ["Ge", 0.3778, 0.875, 0.1317], ["Si", 0.6223, 0.125, 0.1317], ["Ge", 0.8778, 0.375, 0.1317], ["Si", 0.6223, 0.625, 0.1317], ["Ge", 0.8778, 0.875, 0.1317], ["Si", 0.9981, 0.0034, 0.0875], ["Ge", 0.2395, 0.2554, 0.0897], ["Si", 0.0, 0.5027, 0.0867], ["Ge", 0.2481, 0.7489, 0.0867], ["Si", 0.5025, 0.0022, 0.0888], ["Ge", 0.746, 0.2544, 0.0851], ["Si", 0.5019, 0.5083, 0.0868], ["Ge", 0.7467, 0.7527, 0.0888], ["Si", 0.1258, 0.3807, 0.0424], ["Ge", 0.391, 0.1443, 0.048], ["Si", 0.1086, 0.8642, 0.0445], ["Ge", 0.3895, 0.641, 0.0398], ["Si", 0.6229, 0.3894, 0.0414], ["Ge", 0.8819, 0.1317, 0.0407], ["Si", 0.6264, 0.8838, 0.0449], ["Ge", 0.8899, 0.6457, 0.0443], ["Si", 0.0371, 0.2293, 0.0007], ["Ge", 0.2297, 0.0266, 0.0227], ["Si", 0.9743, 0.7826, 0.9888], ["Ge", 0.2733, 0.4925, 0.0013], ["Si", 0.4778, 0.2893, 0.0003], ["Ge", 0.762, 0.9913, 0.9978], ["Si", 0.5357, 0.7544, 0.9958], ["Ge", 0.7402, 0.5429, 0.002], ["B", 0.8953, 0.0168, 0.5465], ["Lu", 0.7762, 0.6399, 0.7841], ["O", 0.7074, 0.0276, 0.9474], ["O", 0.1898, 0.7183, 0.8229], ["Lu", 0.2821, 0.7452, 0.7641], ["O", 0.5605, 0.3716, 0.8631], ["Lu", 0.5146, 0.0408, 0.9298], ["N", 0.5695, 0.9402, 0.6565], ["O", 0.0084, 0.6644, 0.6913], ["B", 0.4723, 0.4941, 0.6772], ["O", 0.1355, 0.5828, 0.458], ["O", 0.2065, 0.5692, 0.9584], ["O", 0.4803, 0.6627, 0.8482], ["O", 0.5252, 0.9373, 0.8721], ["O", 0.8352, 0.2608, 0.9036], ["Lu", 0.4392, 0.2444, 0.512], ["B", 0.3951, 0.2152, 0.804], ["Lu", 0.6465, 0.0458, 0.5949], ["O", 0.4924, 0.9406, 0.5698], ["O", 0.7892, 0.271, 0.8151], ["Lu", 0.5524, 0.9535, 0.8087], ["Lu", 0.7803, 0.0652, 0.882], ["O", 0.1647, 0.8938, 0.8654], ["Lu", 0.3883, 0.481, 0.8373], ["N", 0.9768, 0.6679, 0.9505], ["O", 0.9684, 0.1032, 0.9151], ["O", 0.3127, 0.5251, 0.8951], ["O", 0.754, 0.2771, 0.5771], ["Lu", 0.0995, 0.0305, 0.8134], ["B", 0.8111, 0.3834, 0.7955], ["B", 0.5637, 0.8411, 0.561], ["O", 0.7731, 0.0406, 0.5367], ["O", 0.4831, 0.4167, 0.478], ["B", 0.2311, 0.5873, 0.9155], ["Lu", 0.8629, 0.5162, 0.6957], ["O", 0.3023, 0.8265, 0.6952], ["B", 0.3139, 0.1463, 0.8751], ["B", 0.713, 0.1339, 0.5166], ["O", 0.3283, 0.0951, 0.9154], ["N", 0.7401, 0.6535, 0.718], ["O", 0.557, 0.3666, 0.5638], ["O", 0.6452, 0.7757, 0.8162], ["O", 0.7808, 0.1122, 0.6411], ["O", 0.0275, 0.0581, 0.7457], ["O", 0.1872, 0.4675, 0.8167], ["O", 0.045, 0.4158, 0.7149], ["B", 0.6822, 0.3617, 0.5589], ["N", 0.7855, 0.8574, 0.8818], ["O", 0.6026, 0.1692, 0.8861], ["O", 0.7664, 0.7184, 0.5011], ["Lu", 0.2166, 0.4136, 0.7561], ["O", 0.2155, 0.9676, 0.5444], ["O", 0.0129, 0.6621, 0.5456], ["O", 0.733, 0.4414, 0.5305], ["O", 0.649, 0.6098, 0.5863], ["Lu", 0.081, 0.8463, 0.528], ["Lu", 0.5904, 0.7662, 0.8907], ["O", 0.7787, 0.2076, 0.4883], ["O", 0.5742, 0.5966, 0.7844], ["Lu", 0.039, 0.5748, 0.8354], ["O", 0.3432, 0.2339, 0.5689], ["B", 0.4896, 0.5654, 0.7538], ["Lu", 0.8968, 0.3106, 0.5314], ["O", 0.8158, 0.5031, 0.9527], ["N", 0.7909, 0.4073, 0.7532], ["N", 0.1541, 0.6873, 0.8973], ["B", 0.5338, 0.7076, 0.8093], ["B", 0.0649, 0.3326, 0.6028], ["N", 0.6064, 0.7036, 0.6558], ["O", 0.8882, 0.5476, 0.6247], ["B", 0.34, 0.5947, 0.5861], ["N", 0.0886, 0.2117, 0.6949], ["B", 0.5881, 0.8239, 0.6549], ["B", 0.8104, 0.7302, 0.871], ["O", 0.6299, 0.6486, 0.9799], ["O", 0.9879, 0.4253, 0.4836], ["O", 0.9725, 0.1116, 0.5443], ["Lu", 0.5534, 0.5557, 0.5289], ["B", 0.495, 0.0407, 0.6644], ["B", 0.8836, 0.8642, 0.85], ["O", 0.4552, 0.7915, 0.7854], ["Lu", 0.4429, 0.3162, 0.6174], ["O", 0.3428, 0.6571, 0.62], ["O", 0.3751, 0.3786, 0.9821], ["N", 0.397, 0.0337, 0.6982], ["B", 0.2908, 0.9462, 0.6921], ["B", 0.0767, 0.6681, 0.5836], ["Lu", 0.3728, 0.9021, 0.5183], ["B", 0.5978, 0.6074, 0.6245], ["N", 0.5237, 0.565, 0.7105], ["N", 0.4153, 0.1029, 0.7787], ["B", 0.1375, 0.1169, 0.6682], ["Lu", 0.7603, 0.4309, 0.8839], ["O", 0.9165, 0.9024, 0.5601], ["B", 0.1168, 0.9789, 0.7308], ["B", 0.0021, 0.5063, 0.6237], ["Lu", 0.1762, 0.4642, 0.5229], ["B", 0.0737, 0.7302, 0.9296], ["O", 0.5085, 0.1425, 0.6402], ["O", 0.3842, 0.4105, 0.6766], ["O", 0.9317, 0.9736, 0.8381], ["N", 0.9063, 0.7373, 0.8391], ["O", 0.5018, 0.8308, 0.9535], ["B", 0.176, 0.7713, 0.8612], ["Lu", 0.1424, 0.0202, 0.9179], ["B", 0.0547, 0.3339, 0.6836], ["N", 0.4068, 0.2087, 0.8514], ["Lu", 0.1722, 0.1407, 0.5624], ["O", 0.2425, 0.7779, 0.4888], ["B", 0.5287, 0.2523, 0.8681], ["O", 0.9516, 0.5087, 0.8972], ["Lu", 0.8148, 0.717, 0.5641], ["O", 0.9853, 0.9237, 0.4757], ["O", 0.1165, 0.7785, 0.5971], ["N", 0.4147, 0.0549, 0.4811], ["B", 0.92, 0.5596, 0.9342], ["N", 0.349, 0.5305, 0.5509], ["O", 0.8623, 0.8722, 0.9849], ["N", 0.0296, 0.3745, 0.6408], ["O", 0.5171, 0.7565, 0.5336], ["O", 0.6243, 0.1103, 0.4393], ["N", 0.7743, 0.3125, 0.6835], ["O", 0.1772, 0.6141, 0.7304], ["O", 0.3744, 0.5534, 0.7686], ["O", 0.6763, 0.8473, 0.579], ["B", 0.4055, 0.0799, 0.7378], ["B", 0.6305, 0.6422, 0.6992], ["Lu", 0.18, 0.6998, 0.6562], ["O", 0.7224, 0.1954, 0.7484], ["O", 0.2509, 0.3038, 0.4876], ["O", 0.3758, 0.3217, 0.7858], ["O", 0.0814, 0.8439, 0.9492], ["N", 0.1713, 0.0019, 0.6906], ["B", 0.9316, 0.2186, 0.9245], ["O", 0.601, 0.1484, 0.5298], ["O", 0.1346, 0.1187, 0.987], ["O", 0.988, 0.284, 0.9564], ["B", 0.052, 0.6304, 0.7299], ["O", 0.5323, 0.197, 0.9684], ["O", 0.6036, 0.6008, 0.4578], ["B", 0.0763, 0.1772, 0.739], ["O", 0.7052, 0.0759, 0.8116], ["O", 0.1198, 0.2282, 0.7737], ["B", 0.7372, 0.1782, 0.791], ["O", 0.8437, 0.4747, 0.8235], ["O", 0.1979, 0.1297, 0.8598], ["O", 0.12, 0.115, 0.4538], ["O", 0.1624, 0.9076, 0.7624], ["B", 0.7784, 0.2114, 0.6605], ["O", 0.9797, 0.6094, 0.7643], ["N", 0.0804, 0.3282, 0.5616], ["O", 0.1579, 0.1347, 0.6273], ["N", 0.1057, 0.5635, 0.6074], ["O", 0.739, 0.6344, 0.883], ["B", 0.759, 0.3043, 0.7285], ["O", 0.5376, 0.5022, 0.6379]]}, "definitions": "The barrier for holes is the channel's valence edge less the insulator's, and that for electrons is the insulator's conduction edge less the channel's. By our own rule, the glass's valence edge passes over one filled level for every 20 anions, which in oxides usually puts it 0.2 to 0.7 eV under the highest, and with nitrogen can put it further. Its conduction edge passes over up to as many empty levels that are spread over fewer than ten atoms.", "notes_on_the_results": {"why_null": "Most of this design's stacks have no gap, so charge can cross their interfaces and pin the line-up. The mean barriers are left null, as are those of each stack with no gap."}, "run_times": ["r²SCAN and HSE06 on the channel's crystal in our DFT code (8 atoms): 40 s on 16 vCPUs (AMD EPYC).", "melt, quench and vibrations of the glass with PET-MAD, 6 runs (118 atoms): 3,430 to 3,648 s each on 4 vCPUs (AMD EPYC).", "r²SCAN relaxation of the glass in our DFT code, 6 runs (118 atoms): 251 to 971 s each on 16 vCPUs (AMD EPYC, Intel Xeon).", "levels of the glass in our DFT code, once with HSE06 and twice with dielectric-dependent PBE0, 6 runs (118 atoms): 311 to 1,486 s each on 16 vCPUs (AMD EPYC, Intel Xeon).", "melt and quench of the insulator on the channel with PET-MAD, 10 runs (244 atoms): 1,081 to 1,973 s each on 16 vCPUs (AMD EPYC, Intel Xeon).", "r²SCAN relaxation of the stack in our DFT code, 10 runs (244 atoms): 252 to 911 s each on 16 vCPUs (AMD EPYC, Intel Xeon)."]}